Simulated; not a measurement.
{"formula": "InIrCl6", "space_group": "C2", "property": "Mössbauer parameters", "of": {"nucleus": "193Ir"}, "method": {"name": "r²SCAN+rVV10", "program": "dft", "known_error": "These runs use's own PAW data, which differ from the ground state's."}, "notes": ["Spin–orbit coupling is left out, which can move the gradients at and beside In and Ir. In our tests it moved some heavy elements' by next to nothing, and Bi's in Bi₂Se₃ by over half.", "The remaining notes are on the crystal's structure and ground state.", "In our tests on compounds of Rh, Ir, Pd, Pt or Au with oxygen or a halogen, the gap in r²SCAN+rVV10 was typically 30 to 50% narrower than HSE06's, which may itself be too wide."], "values": {"sites": {"Ir": {"isomer_shift_mm_per_s": -1.87, "quadrupole_splitting_mm_per_s": -0.16, "Vzz_1e21_V_per_m2": -1.03, "asymmetry": 0.27, "Vzz_axis": "towards a neighbouring Cl"}}}, "structure": {"cell": {"a": 6.257, "b": 10.801, "c": 6.09, "beta": 109.47}, "sites": [["In", "2a", 0, 0, 0], ["Ir", "2a", 0, 0.3334, 0], ["Cl", "4c", 0.2243, 0.1783, 0.2385], ["Cl", "4c", 0.2317, 0.3358, 0.7663], ["Cl", "4c", 0.2338, 0.4858, 0.2367]], "relaxed_in": "r²SCAN+rVV10", "starting_structure": "a calculated one from the Open Quantum Materials Database"}, "ground_state": {"method": "r²SCAN+rVV10", "program": "dft", "energy_above_hull_meV_per_atom": 0, "magnetic_order": "none"}, "notes_on_the_results": {"notes": ["The parameters are for atoms at rest. Velocities are for the γ ray of 73 keV. The splitting has the sign of eQVzz, for the ground level's tabulated quadrupole moment Q of +751 mb (Stone, IAEA, INDC(NDS)-0833, 2021).", "By Löwdin's projections in the DFT code, Ir's d orbitals hold 7.66 electrons, and dxy + dx²−y² − (dxz + dyz)/2 − dz² is 0.00, with z along the axis of Vzz. These counts move charge from anions to cations, so they compare only between sites with like neighbours, and to about 0.03 electron. A positive imbalance makes Vzz more positive, but uneven p orbitals, which aren't counted, often outweigh it.", "The isomer shift is against Ir metal, from the density at the nucleus by a straight line that is fitted to the measured shifts of 7 sites. So few sites make the known error itself unsure, and five of them are complex ions, which we calculated in salts of our own choice."]}, "run_times": {"this_property": ["r²SCAN+rVV10 single point with electric field gradients (8 atoms, 6×6×6 k-mesh): 14 s on 4 vCPUs (Intel Xeon).", "r²SCAN+rVV10 single point (8 atoms, 6×6×6 k-mesh): 41 s on 4 vCPUs (Intel Xeon).", "Together these used 3.7 vCPU-minutes."]}}